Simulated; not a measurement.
{"formula": "Cr3B4", "space_group": "Immm", "property": "relaxed structure and ground state", "method": {"name": "LAK", "program": "VASP 6.6.1", "in_general": "The crystal is relaxed with density functional theory in VASP, a plane-wave PAW code, using LAK, a meta-GGA functional, with spin. DFT starts from a learned potential's guess (PET-MAD or PET-OMat) where that lies near the starting structure, and from the starting structure too where the guess goes far. A few collinear magnetic orders are tried wherever a moment survives, and the relaxation keeps the starting symmetry unless such an order lowers it. All this is at 0 K, for perfectly ordered crystals, without zero-point energy, spin–orbit coupling, a Hubbard U or long-range dispersion forces. VASP gives the energies, forces and stresses, and our own optimiser moves the atoms and the cell, with the stress corrected for the finite cutoff."}, "values": {"volume_Å3_per_atom": 8.51, "density_g_per_cm3": 5.55, "formation_energy_eV_per_atom": -0.298, "band_gap_eV": 0.0, "magnetic_order": "antiferromagnetic", "net_spin_moment_μB_per_formula_unit": 0.0, "largest_atomic_spin_moment_μB": 1.86}, "structure": {"cell": {"a": 2.933, "b": 3.131, "c": 12.978}, "sites": [["Cr", "2a", 0, 0, 0], ["Cr", "4j", 0.5, 0, 0.1852], ["B", "4i", 0, 0, 0.434], ["B", "4j", 0.5, 0, 0.3608]], "relaxed_in": "LAK", "starting_structure": "a measured one from the Crystallography Open Database", "before_relaxation": {"space_group": "Immm", "cell": {"a": 2.952, "b": 2.986, "c": 13.02}, "sites": [["Cr", "2a", 0, 0, 0], ["Cr", "4j", 0.5, 0, 0.1861], ["B", "4i", 0, 0, 0.4351], ["B", "4j", 0.5, 0, 0.3607]]}}, "measured": ["Measured at an unlisted temperature: a = 2.952 Å, b = 2.986 Å and c = 13.020 Å (Acta Chemica Scandinavica, 1961; COD 1511725). The relaxed volume is 3.9% larger. In the measured cell, the relaxed fractional coordinates put every atom within 0.02 Å of its measured place."], "notes_on_the_results": {"notes": ["Relaxed Cr₃B₄: space group Immm, 7 atoms in the primitive cell, 8.51 Å³ per atom, 5.55 g/cm³", "Neighbours: Cr1 has 12 B (8 at 2.31 and 4 at 2.39 Å) and 6 Cr (4 at 2.82 and 2 at 2.93 Å). Cr2 has 7 B (2 at 2.20, 4 at 2.23 and 1 at 2.28 Å) and 8 Cr (4 at 2.73, 2 at 2.82 and 2 at 2.93 Å). B1 has 3 B (1 at 1.71 and 2 at 1.75 Å) and 6 Cr (2 at 2.20 and 4 at 2.31 Å). B2 has 2 B at 1.75 Å (114° apart) and 7 Cr (4 at 2.23, 1 at 2.28 and 2 at 2.39 Å).", "Formation energy: −0.298 eV per atom, from antiferromagnetic bcc Cr (space group Im-3m) and α-rhombohedral B (space group R-3m).", "Magnetism: antiferromagnetic, with no net moment. Spins are opposed in half of the Cr2–Cr2 pairs at 2.73 Å and in half of the Cr1–Cr2 pairs at 2.82 Å. The spins form (101) layers 0.9 to 1.1 Å apart, three up and three down. The moments within atomic spheres, whose radii are about 0.4 of each atom's shortest bond and so grow with it, are Cr1 ±1.63, Cr2 ±1.86, B1 ±0.03, B2 ±0.05 μB.", "This is the lowest state found from 25 collinear starts. On one structure close to the final one, rougher runs with fewer k-points give the states these energies in meV per Cr, by the share of pairs that are opposed: this order (half of Cr2–Cr2 at 2.73 Å, half of Cr1–Cr2 at 2.82 Å and none of Cr1–Cr1 at 3.13 Å), −112; none of Cr2–Cr2 at 2.73 Å, all of Cr1–Cr2 at 2.82 Å and none of Cr1–Cr1 at 3.13 Å, −48; all of Cr2–Cr2 at 2.73 Å, half of Cr1–Cr2 at 2.82 Å and none of Cr1–Cr1 at 3.13 Å, −41; parallel, 0. With each relaxed and with the full k-points, this state lies 76 meV per Cr below parallel spins. The list leaves out further states, from −30 up.", "This order strains the crystal by up to 0.6% and shifts atoms by up to 0.01 Å, which is averaged out in the structure above.", "Band gap (LAK): none, so it is a metal. The density of states at the Fermi level, averaged over about 0.1 eV, is 0.35 per eV per atom."]}, "run_times": {"this_calculation": ["VASP, LAK single point, 21 runs (light settings): from 64 s (7 atoms, 80 k-points, spin-polarised) to 10 min (14 atoms, 216 k-points, spin-polarised) on 4 vCPUs (AMD EPYC), summing to 76 min.", "VASP, LAK single point, 16 runs (spin-polarised): from 1.7 min (7 atoms, 800 k-points) to 25 min (14 atoms, 240 k-points, light settings) on 16 vCPUs, summing to 1.7 h.", "The learned potential PET-OMat, finite-difference Hessian to precondition DFT's relaxation, 9 runs: from 8 s to 12 s (both of those: 7 atoms) on 4 vCPUs (AMD EPYC), summing to 97 s.", "VASP, LAK relaxation, 9 runs (spin-polarised): from 3.6 min (7 atoms, 800 k-points, 3 steps) to 74 min (14 atoms, 200 k-points, 5 steps) on 16 vCPUs, summing to 3.3 h.", "VASP, LAK single point with band energies (14 atoms, 450 k-points, bands at 282 k-points, spin-polarised): 19 min on 16 vCPUs (AMD EPYC).", "Together these used 91 vCPU-hours."]}}